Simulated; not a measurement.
{"formula": "Ba2Y3Se6", "space_group": "C2/m", "property": "electric field gradients and quadrupole couplings", "method": {"name": "r²SCAN+rVV10", "program": "dft", "known_error": "In our tests on 74 crystals, 83 quadrupole couplings of various elements lay typically 10% from the measured ones, and within 25% four times in five, though small ones can be far off."}, "notes": ["The gradients are for atoms at rest. Vzz is the tensor's principal value of largest size. A coupling is the size of eQVzz/h, for the isotope's tabulated quadrupole moment Q (Stone, IAEA, INDC(NDS)-0833, 2021). A site's number counts its element's sites in the structure's order."], "caution": "Some of these results are doubtful; see the notes after them.", "values": {"sites": {"Ba": {"Vzz_1e21_V_per_m2": -7.38, "asymmetry": 0.03, "Vzz_axis": "at 48° to its shortest bond (to Se)", "isotope": "137Ba", "quadrupole_coupling_size_MHz": 42.1, "highest_NQR_line_MHz": 21.1}, "Y1": {"Vzz_1e21_V_per_m2": -0.91, "asymmetry": 0.41}, "Y2": {"Vzz_1e21_V_per_m2": 0.65, "asymmetry": 0.79}, "Se1": {"Vzz_1e21_V_per_m2": 0.33, "asymmetry": 0.21}, "Se2": {"Vzz_1e21_V_per_m2": 0.43, "asymmetry": 0.65}}}, "structure": {"cell": {"a": 7.209, "b": 12.48, "c": 7.856, "beta": 107.8}, "sites": [["Ba", "4g", 0, 0.1669, 0], ["Y", "2c", 0, 0, 0.5], ["Y", "4h", 0, 0.3342, 0.5], ["Se", "4i", 0.2635, 0, 0.2856], ["Se", "8j", 0.2386, 0.1657, 0.7132]], "relaxed_in": "r²SCAN+rVV10", "starting_structure": "a calculated one from the Alexandria database"}, "ground_state": {"method": "r²SCAN+rVV10", "program": "dft", "energy_above_hull_meV_per_atom": 31, "magnetic_order": "none"}, "notes_on_the_results": {"notes": ["At Y1, Y2, Se1 and Se2, a coarser mesh of k-points may change the gradient by up to a quarter, or by 0.04 × 10²¹ V/m² where it is small."]}, "run_times": {"this_property": ["r²SCAN+rVV10 single point with electric field gradients, 2 runs (11 atoms): 17 s (256 k-points) and 25 s (525 k-points) on 16 vCPUs (AMD EPYC)."]}}